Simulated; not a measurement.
{"formula": "CaMgSc4S8", "space_group": "R3m", "property": "electric field gradients and quadrupole couplings", "method": {"name": "r²SCAN", "program": "dft", "known_error": "In our tests on 74 crystals, 83 quadrupole couplings of various elements lay typically 10% from the measured ones, and within 25% four times in five, though small ones can be far off."}, "notes": ["The gradients are for atoms at rest. Vzz is the tensor's principal value of largest size. A coupling is the size of eQVzz/h, for the isotope's tabulated quadrupole moment Q (Stone, IAEA, INDC(NDS)-0833, 2021). A site's number counts its element's sites in the structure's order.", "The remaining notes are on the crystal's structure and ground state.", "The gap in r²SCAN is typically 20 to 30% too narrow, by our tests."], "caution": "Some of these results are doubtful; see the notes after them.", "values": {"sites": {"Ca": {"Vzz_1e21_V_per_m2": 0.37, "asymmetry": 0.0, "isotope": "43Ca", "quadrupole_coupling_size_MHz": 0.365, "highest_NQR_line_MHz": 0.078}, "Mg": {"Vzz_1e21_V_per_m2": -0.135, "asymmetry": 0.0, "isotope": "25Mg", "quadrupole_coupling_size_MHz": 0.652, "highest_NQR_line_MHz": 0.195}, "Sc1": {"Vzz_1e21_V_per_m2": 0.57, "asymmetry": 0.0, "Vzz_axis": "along c (towards a neighbouring S)", "isotope": "45Sc", "quadrupole_coupling_size_MHz": 3.03, "highest_NQR_line_MHz": 0.649}, "Sc2": {"Vzz_1e21_V_per_m2": 0.9, "asymmetry": 0.87, "Vzz_axis": "at 82° to its shortest bond (to S)", "isotope": "45Sc", "quadrupole_coupling_size_MHz": 4.78, "highest_NQR_line_MHz": 0.94}, "S1": {"Vzz_1e21_V_per_m2": -1.56, "asymmetry": 0.0, "isotope": "33S", "quadrupole_coupling_size_MHz": 2.61, "highest_NQR_line_MHz": 1.31}, "S2": {"Vzz_1e21_V_per_m2": 1.29, "asymmetry": 0.0, "isotope": "33S", "quadrupole_coupling_size_MHz": 2.16, "highest_NQR_line_MHz": 1.08}, "S3": {"Vzz_1e21_V_per_m2": 1.21, "asymmetry": 0.36, "isotope": "33S", "quadrupole_coupling_size_MHz": 2.03, "highest_NQR_line_MHz": 1.04}, "S4": {"Vzz_1e21_V_per_m2": -1.94, "asymmetry": 0.2, "isotope": "33S", "quadrupole_coupling_size_MHz": 3.25, "highest_NQR_line_MHz": 1.64}}}, "structure": {"cell": {"a": 7.682, "c": 18.828}, "sites": [["Ca", "3a", 0, 0, 0], ["Mg", "3a", 0, 0, 0.3754], ["Sc", "3a", 0, 0, 0.7551], ["Sc", "9b", 0.1626, 0.8374, 0.2122], ["S", "3a", 0, 0, 0.1402], ["S", "3a", 0, 0, 0.6215], ["S", "9b", 0.1572, 0.8428, 0.464], ["S", "9b", 0.1854, 0.8146, 0.955]], "relaxed_in": "r²SCAN", "starting_structure": "a calculated one from the Alexandria database"}, "ground_state": {"method": "r²SCAN", "program": "dft", "energy_above_hull_meV_per_atom": 112, "magnetic_order": "none"}, "notes_on_the_results": {"notes": ["Where the asymmetry is near 1, Vzz's sign and axis say little."]}, "run_times": {"this_property": ["r²SCAN single point with electric field gradients (14 atoms, 5×5×5 k-mesh): 16 s on 4 vCPUs (AMD EPYC)."]}}